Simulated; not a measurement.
{"formula": "CrPaSi2O8", "space_group": "I-4m2", "property": "relaxed structure and formation energy", "method": {"name": "r²SCAN+U (U = 1 eV on Cr)", "program": "dft", "known_error": "On oxides and halides with a U in our tests, it missed measured formation enthalpies by 0.03 eV per atom and volumes by 1% on average."}, "notes": ["A learned potential took the relaxation's first steps, and DFT finished it. No distortion of lower symmetry was looked for, except any that an order of spins or orbitals brings, so the crystal may be unstable against one.", "The values with spin–orbit coupling rest on a further run, with no atom moved and the spins started along c. All the others leave it out. With Pa to Cm we haven't tested the coupling's effect on the formation energy against measurement, and it can differ much between functionals and between programs.", "The hull is built from a list of measured and predicted phases of these elements, in the same method. Most of those were relaxed by a learned potential and then loosely by DFT, which in a few left the potential's cell as it was.", "The energies of the metals with a U, and of O₂, F₂ and Cl₂, each have a shift that is fitted to measured formation enthalpies.", "A label such as Si1 counts that element's sites, in the structure's order.", "Our list of phases has no other structure of this formula, so none was compared.", "Few compounds of Pa have been made, so a missing competing phase is likelier than usual.", "Protactinium has no stable isotope, so this crystal is radioactive.", "Its gap is called direct or indirect in the zone of the magnetic cell, which is twice as large as the crystal's primitive cell and folds its bands.", "In our tests on oxides, the gap in r²SCAN with a U missed measured ones by 0.5 eV on average, and was about as often too wide as too narrow.", "r²SCAN+U can choose the wrong magnetic order, or give one to a crystal that really has none."], "values": {"formation_energy_eV_per_atom": -3.006, "energy_above_hull_meV_per_atom": 205, "band_gap_eV": 1.69, "gap_is_direct": false, "least_direct_gap_eV": 1.74, "density_g_per_cm3": 5.71, "volume_Å3_per_atom": 11.31, "magnetic_order": "antiferromagnetic", "kind_of_order_is_decided_in_this_method": true, "net_moment_μB_per_formula_unit": 0.0, "formation_energy_with_spin_orbit_eV_per_atom": -3.016, "band_gap_with_spin_orbit_eV": 1.67, "dimensions_of_bonding": 3, "is_polar": false, "nearest_neighbours_Å": {"Si–O": 1.61, "Cr–O": 2.11, "Pa–O": 2.17}, "neighbours": {"Cr": "8 O (4 at 2.11 and 4 at 2.34 Å)", "Pa": "8 O (4 at 2.17 and 4 at 2.37 Å)", "Si1": "4 O at 1.61 Å [SiO₄ tetrahedron, angles 97 to 116°]", "Si2": "4 O at 1.65 Å [SiO₄ tetrahedron, angles 99 to 115°]", "O1": "1 Si at 1.61 Å, 1 Pa at 2.17 Å and 1 Cr at 2.34 Å", "O2": "1 Si at 1.65 Å, 1 Cr at 2.11 Å (Si–O–Cr 153°) and 1 Pa at 2.37 Å"}, "shortest_distances_of_other_pairs_Å": {"Cr–Si": 3.08, "Pa–Si": 3.08, "Cr–Pa": 3.66, "Si–Si": 3.66}, "lowest_mixture_of_other_formulas": [{"formula": "SiO2", "space_group": "P3_221", "share_of_atoms": 0.5, "formation_energy_eV_per_atom": -3.12, "structure_is_from": "the Materials Project"}, {"formula": "CrPaO4", "space_group": "Pbcn", "share_of_atoms": 0.5, "formation_energy_eV_per_atom": -3.303, "structure_is_by_analogy": true}], "energy_above_that_mixture_meV_per_atom": 205}, "structure": {"cell": {"a": 6.636, "c": 6.165}, "sites": [["Cr", "2a", 0, 0, 0], ["Pa", "2c", 0, 0.5, 0.25], ["Si", "2b", 0, 0, 0.5], ["Si", "2d", 0, 0.5, 0.75], ["O", "8i", 0.1813, 0, 0.6741], ["O", "8i", 0.3105, 0, 0.0767]], "relaxed_in": "r²SCAN+U (U = 1 eV on Cr)", "before_relaxation": {"source": "a calculated one from the Alexandria database", "space_group": "I-4m2", "cell": {"a": 6.712, "c": 6.212}, "sites": [["Cr", "2a", 0, 0, 0], ["Pa", "2c", 0, 0.5, 0.25], ["Si", "2b", 0, 0, 0.5], ["Si", "2d", 0, 0.5, 0.75], ["O", "8i", 0.1819, 0, 0.674], ["O", "8i", 0.3122, 0, 0.0752]]}}, "notes_on_the_results": {"notes": ["Through its 8 O, Cr shares edges with 4 Pa and 2 Si, and corners with 4 Si. Through its 8 O, Pa shares edges with 4 Cr and 2 Si, and corners with 4 Si. Through its 4 O, Si1 shares edges with 2 Cr, and corners with 4 Pa. Through its 4 O, Si2 shares edges with 2 Pa, and corners with 4 Cr.", "The formation energy is relative to Cr's fitted energy, tetragonal Pa, diamond Si and O₂'s fitted energy.", "Occupations of the d shells' natural orbitals, out of 1 for each spin, with U = 1 eV on Cr: Cr, majority 0.98 × 3, 0.26, 0.21 and minority 0.19, 0.14, 0.11 × 2, 0.08."]}, "run_times": {"relaxation_and_ground_state": ["The learned potential PET-OMat, first guess at the structure, which DFT may not use (12 atoms): 8 s on 4 vCPUs (AMD EPYC).", "r²SCAN+U single point, 9 runs: from 5 s (12 atoms, 45 k-points, light settings) to 56 s (48 atoms, 16 k-points, spin-polarised, light settings) on 4 vCPUs (Intel Xeon), summing to 3.2 min.", "r²SCAN+U single point (24 atoms, 128 k-points, spin-polarised): 24 s on 16 vCPUs (Intel Xeon).", "r²SCAN+U relaxation (12 atoms, 4×4×4 k-mesh, spin-polarised, 6 steps): 38 s on 4 vCPUs (Intel Xeon).", "r²SCAN+U single point with band energies, 2 runs (24 atoms, 128 k-points, spin-polarised): 48 s (bands at 14 k-points) and 59 s (bands at 46 k-points) on 16 vCPUs (Intel Xeon).", "r²SCAN+U single point with band energies (24 atoms, 36 k-points, bands at 10 k-points, spin-polarised): 1.7 min on 4 vCPUs (Intel Xeon).", "r²SCAN+U+SOC single point with band energies (24 atoms, 36 k-points, bands at 10 k-points): 91 s on 16 vCPUs (Intel Xeon).", "Together these used 82 vCPU-minutes."]}}